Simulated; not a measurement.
{"fragment": "CHC", "formula": "C2H", "face": "Rh(111)", "about": "Part of a network of reactions for the thermal atomic layer deposition of Rh on itself. The slab was cut from the crystal at rev-vdW-DF2's lattice (a = 3.811 Å), and is 6.6 Å thick, with its lowest 50% of atoms held. In rev-vdW-DF2's tests of this slab with Cl, CO and an adatom, a finer k-mesh than the energies' moved an energy of adsorption by up to 0.01 eV (0.6%), a wider cell (where the site was the same) by 0.04 eV (2.1%), and more held layers by 0.06 eV (3.0%), where the percentages are of those energies' mean size. The clean slab has no moment in rev-vdW-DF2, but r²SCAN+rVV10 has a magnetic state that is 3 meV an atom lower, which isn't used.", "method": "Plane-wave PAW DFT. rev-vdW-DF2 made the structures and vibrations, from starts that learned potentials proposed, and r²SCAN+rVV10, optB88-vdW and RPBE are single points on those structures. optB88-vdW is close kin to rev-vdW-DF2, so their agreement shows little, and RPBE has no dispersion, so it binds large fragments too weakly. A star marks what is adsorbed. Each fragment is alone in its cell on a clean face, where a film that grows is crowded and rough. Energies are electronic, with no zero-point energy unless they say so. The slab is Rh64, with its lowest 32 atoms held, in a cell of 1.01 nm² by 22.5 Å, with a dipole correction. Its k-mesh is 2×2 shifted for structures and 3×3 shifted for energies, which are extrapolated from a Gaussian smearing of 0.2 eV. Each energy had a search for lower electronic states. rev-vdW-DF2's also tested for a magnet, and the other methods have spin only where it found one. Free molecules and solids were relaxed in rev-vdW-DF2 too, in cells and meshes of their own, and each method has one cutoff for them and the slab. Atoms count as bonded within 1.22 times the sum of their covalent radii plus 0.1 Å, and hollows of different stacking aren't told apart. Wavenumbers are with the slab held still, so by the reduced mass the stretch of a bond to one of its atoms is too low, by up to about half where that atom is much the lighter.", "search": "The learned potential PET-MAD relaxed 40 starts, which were made by docking it at random sites. It then tried 16 changes to the lowest. Another learned potential relaxed 48 more starts. DFT relaxed 3 of the proposed structures.", "known_errors": ["Against 9 binding energies of H, O and small molecules on Ru, Rh and Ir, derived from measurements, the mean absolute error was 0.33 eV (29% of the mean size) in rev-vdW-DF2, 0.49 (43%) in r²SCAN+rVV10, 0.33 (29%) in optB88-vdW and 0.29 (25%) in RPBE. In rev-vdW-DF2, all of them were too strong. RPBE's error is mostly that of NH₃ and two alkanes, which it binds too weakly or not at all. In rev-vdW-DF2, 7 differences between them of over 0.2 eV (0.61 on average) were 25% off, and 100% had the right sign. So rev-vdW-DF2 missed our pass mark (0.2 eV and 25%, with differences under 50% off and 85% right in sign). Trends between faces are barely tested. No measured case had a halogen, a precursor or a large ligand, or was on Mo or a compound.", "A random 75 early fragments were searched again, about three times as hard and from another seed. In rev-vdW-DF2 that found a state over 0.1 eV lower (3% of a mean formation energy) in 6 of them, by at most 0.8 eV. The larger ones among them had had about 50 to 65 starts on PET-MAD, where later ones have 112."], "formation_energy_eV": {"reaction": "2 CH4(g) → CHC* + 3.5 H2(g)", "rev-vdW-DF2": 2.44, "r²SCAN+rVV10": 2.57, "optB88-vdW": 2.57, "RPBE": 3.2, "range": "0.76 eV, 28% of their mean size (0.13 eV without RPBE)", "signs": "agree"}, "in_rev-vdW-DF2": {"bonded": "C to 3 Rh (×2)", "bonds_to_the_slab_Å": {"C1–Rh(s)": [1.94, 2.02, 2.02], "C2–Rh(s)": [2.19, 2.19, 2.22]}, "own_bonds_Å": {"C1–C2": 1.4, "C2–H3": 1.09}, "bader_charge_e": -0.52, "bader_charges_e": {"C1": -0.36, "C2": -0.27, "H3": 0.11}, "work_function_eV": {"clean": 5.43, "with_it": 5.21}, "d_band_centre_of_the_bonded_atoms_when_clean_eV": -1.77, "largest_move_of_a_slab_atom_Å": 0.14, "wavenumbers_cm-1": "210 271 406 418 479 716 885 1214 3045", "poses_and_their_eV_above_it_on_the_structures_mesh": [["C to 3 Rh (×2)", 0.0], ["C to 3 Rh; C to 2 Rh", 0.1]], "structure_Å": "C1 0.00 0.00 1.20; C2 0.00 -1.35 1.55; H3 0.00 -1.78 2.55; Rh(s) -1.47 -0.75 0.03; Rh(s) -0.01 1.63 0.14; Rh(s) 1.47 -0.77 0.03; Rh(s) 0.00 -3.03 0.10"}, "run_times": ["a search for a fragment's poses with the learned potential PET-MAD (67 atoms): 129 s on 16 vCPUs (AMD EPYC).", "relaxations with a learned potential, and not DFT (67 atoms): 5 s on one shared H100.", "rev-vdW-DF2 relaxation of a slab, 4 runs (64 to 67 atoms): 27 to 51 s each on 16 vCPUs (AMD EPYC).", "rev-vdW-DF2 single point on a slab, with a search for lower electronic states, 4 runs (64 to 67 atoms): 21 to 254 s each on 16 vCPUs (AMD EPYC).", "r²SCAN+rVV10 single point on a slab, with a search for lower electronic states, 2 runs (64 to 67 atoms): 101 to 103 s each on 16 vCPUs (AMD EPYC).", "optB88-vdW single point on a slab, with a search for lower electronic states, 2 runs (64 to 67 atoms): 43 to 46 s each on 16 vCPUs (AMD EPYC).", "RPBE single point on a slab, with a search for lower electronic states, 2 runs (64 to 67 atoms): 26 to 55 s each on 16 vCPUs (AMD EPYC).", "rev-vdW-DF2 force constants of an adsorbate by finite differences in the DFT code (67 atoms): 160 s on 16 vCPUs (AMD EPYC)."]}